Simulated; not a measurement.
{"formula": "RbAgScCl6", "space_group": "C2", "property": "magnetic ground state among collinear orders", "method": {"name": "r²SCAN+rVV10", "program": "dft", "known_error": "On insulators without a U in our tests, it told rightly whether a magnet has a net moment or is an antiferromagnet in 124 of 135, missed measured ordered moments by 0.4 μB on average, and gave an order to 9 of 22 that really have none. Its competing phases and elements may have used any of our builds. Put on one zero, their energies agreed within 0.13 meV per atom in nine of ten, but about one magnetic run in fifty ended in another state."}, "notes": ["The moments are spins alone, and a site's is that within a sphere whose radius is about 0.4 of its atom's shortest bond.", "A label such as Cl1 counts that element's sites, in the structure's order.", "Without a U, the gap in r²SCAN+rVV10 of a compound with moments on an open d shell can be several times too narrow."], "caution": "Some of these results are doubtful; see the notes after them.", "values": {"magnetic_order": "ferromagnetic", "kind_of_order_is_decided_in_this_method": false, "net_moment_μB_per_formula_unit": 1.0, "magnetisation_T": 0.044, "site_moments_μB": {"Ag": 0.4, "Cl1": 0.14, "Cl3": 0.11}, "list_of_orders": [{"order": "spins opposed in none of the Ag–Ag pairs at 6.49 Å and all at 7.07 Å", "energy_meV_per_magnetic_atom": -0.3}, {"order": "spins opposed in half of the Ag–Ag pairs at 6.49 Å and all at 7.07 Å", "energy_meV_per_magnetic_atom": -0.2}, {"order": "spins opposed in half of the Ag–Ag pairs at 6.49 Å and none at 7.07 Å", "energy_meV_per_magnetic_atom": -0.2}, {"order": "parallel spins", "energy_meV_per_magnetic_atom": 0}, {"order": "spins opposed in all of the Ag–Ag pairs at 6.49 Å and all at 7.07 Å", "energy_meV_per_magnetic_atom": 0.1}]}, "structure": {"cell": {"a": 6.915, "b": 10.976, "c": 7.073, "beta": 94.21}, "sites": [["Rb", "2a", 0, 0, 0], ["Ag", "2b", 0, 0.3136, 0.5], ["Sc", "2b", 0, 0.6579, 0.5], ["Cl", "4c", 0.1194, 0.4802, 0.7102], ["Cl", "4c", 0.1652, 0.7908, 0.7299], ["Cl", "4c", 0.1967, 0.1575, 0.6803]], "relaxed_in": "r²SCAN+rVV10", "starting_structure": "a calculated one from the Alexandria database"}, "ground_state": {"method": "r²SCAN+rVV10", "program": "dft", "energy_above_hull_meV_per_atom": 62}, "notes_on_the_results": {"notes": ["By their coarse meshes of k-points, the list's energies can be several meV off.", "The lowest orders that were compared lie within 1 meV per magnetic atom of each other, so in this method the crystal would order only below about 10 K, if at all, unless other pairs of spins couple more strongly.", "The magnetic order is undecided, since the lowest states are too close to rank with confidence. One of them has opposed spins and no net moment, and the values are for another.", "No state is clearly lower than this one, of those found from seven collinear starts. The list's distances and energies, per Ag, are from rougher runs with fewer k-points, on the structure relaxed from parallel spins. With the full k-points, and relaxed only where that promised a gain, the best other state lies 0.3 meV per Ag lower. That is so slight that parallel spins are shown by convention. The gap depends on the order: in r²SCAN+rVV10 and on the same k-points, another state, with opposed spins and no net moment, has a gap that is 0.05 eV wider. In the rougher runs, an opposed order at +0.1 meV per Ag has a gap in r²SCAN+rVV10 that is 0.15 eV wider than parallel spins'. The list leaves out further states, from +0.2 up."]}}